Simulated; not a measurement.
{"formula": "Ba5MgIn2", "space_group": "I4/mcm", "property": "relaxed structure and formation energy", "method": {"name": "r²SCAN", "program": "dft", "known_error": "On alloys and other crystals with few anions or none in our tests, it missed measured formation enthalpies by 0.05 eV per atom and volumes by 1.5% on average. Its competing phases and elements may have used any of our builds. Put on one zero, their energies agreed within 0.13 meV per atom in nine of ten, but about one magnetic run in fifty ended in another state."}, "notes": ["The hull is built from a list of measured and predicted phases of these elements, in the same method. Most of those were relaxed by a learned potential and then loosely by DFT, which in a few left the potential's cell as it was.", "The states at the Fermi level are averaged over about 0.1 eV.", "A label such as Ba1 counts that element's sites, in the structure's order.", "The formation energy is relative to bcc Ba, hcp Mg and tetragonal In.", "Our list of phases has no other structure of this formula, so none was compared."], "caution": "Some of these results are doubtful; see the notes after them.", "values": {"formation_energy_eV_per_atom": -0.312, "energy_above_hull_meV_per_atom": 53, "cohesive_energy_eV_per_atom": 2.4, "band_gap_eV": 0.0, "states_at_fermi_level_per_eV_per_atom": 0.79, "unenhanced_sommerfeld_coefficient_mJ_per_K2_per_mol_of_atoms": 1.87, "density_g_per_cm3": 4.07, "volume_Å3_per_atom": 47.97, "magnetic_order": "antiferromagnetic", "kind_of_order_is_decided_in_this_method": false, "net_moment_μB_per_formula_unit": 0.0, "dimensions_of_bonding": 3, "is_polar": false, "nearest_neighbours_Å": {"In–In": 3.14, "Ba–In": 3.63, "Ba–Mg": 4.02}, "neighbours": {"Ba1": "4 In at 3.85 Å, 2 Mg at 4.17 Å and 8 Ba at 4.23 Å", "Ba2": "3 In (2 at 3.63 and 1 at 3.69 Å), 2 Mg at 4.02 Å and 5 Ba at 4.23 to 4.66 Å", "Mg": "10 Ba (8 at 4.02 and 2 at 4.17 Å)", "In": "1 In at 3.14 Å and 8 Ba (4 at 3.63, 2 at 3.69 and 2 at 3.85 Å)"}, "lowest_mixture_of_other_formulas": [{"formula": "Ba28In11", "space_group": "Imm2", "share_of_atoms": 0.636, "formation_energy_eV_per_atom": -0.395, "structure_is_by_analogy": true}, {"formula": "Ba2MgIn", "space_group": "Cmcm", "share_of_atoms": 0.283, "formation_energy_eV_per_atom": -0.375, "structure_is_from": "Alexandria"}, {"formula": "BaMg2", "space_group": "P6_3/mmc", "share_of_atoms": 0.082, "formation_energy_eV_per_atom": -0.097, "structure_is_from": "the Materials Project"}], "energy_above_that_mixture_meV_per_atom": 53}, "structure": {"cell": {"a": 9.592, "c": 16.682}, "sites": [["Ba", "4c", 0, 0, 0], ["Ba", "16l", 0.1719, 0.6719, 0.1378], ["Mg", "4a", 0, 0, 0.25], ["In", "8h", 0.3843, 0.8843, 0]], "relaxed_in": "r²SCAN", "before_relaxation": {"source": "a calculated one from the Alexandria database", "space_group": "I4/mcm", "cell": {"a": 9.695, "c": 16.087}, "sites": [["Ba", "4c", 0, 0, 0], ["Ba", "16l", 0.1667, 0.6667, 0.1402], ["Mg", "4a", 0, 0, 0.25], ["In", "8h", 0.3787, 0.8787, 0]]}}, "notes_on_the_results": {"notes": ["DFT reaches this structure both by itself and after a learned potential has taken the relaxation's first steps. No distortion of lower symmetry was looked for, except any that an order of spins or orbitals brings, so the crystal may be unstable against one.", "The magnetic order is undecided, since the lowest states are too close to rank with confidence. DFT often gives a metal weak moments that the real one lacks, so this one's may not be real.", "In its magnetic order, a distortion strains the crystal by up to 0.9% and shifts atoms by up to 0.05 Å, which is averaged out in the structure that is given."]}, "run_times": {"relaxation_and_ground_state": ["The learned potential PET-MAD, first guess at the structure, which DFT may not use (16 atoms): 12 s on 4 vCPUs (AMD EPYC).", "r²SCAN single point, 4 runs (16 atoms): from 16 s (75 k-points, light settings) to 44 s (16 k-points, spin-polarised) on 4 vCPUs, summing to 1.8 min.", "r²SCAN single point, 21 runs (spin-polarised, light settings): from 20 s (16 atoms, 75 k-points) to 7.2 min (64 atoms, 32 k-points) on 16 vCPUs (AMD EPYC), summing to 25 min.", "r²SCAN relaxation, 15 runs: from 11 s (16 atoms, 147 k-points, 2 steps) to 7.0 min (32 atoms, 30 k-points, spin-polarised, 8 steps) on 16 vCPUs (AMD EPYC), summing to 30 min.", "r²SCAN single point with band energies (32 atoms, 64 k-points, bands at 116 k-points, spin-polarised): 6.5 min on 16 vCPUs (AMD EPYC).", "Together these used 16 vCPU-hours."]}}